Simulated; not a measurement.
{"formula": "Hf3FePd12", "space_group": "P4/mmm", "property": "orbital make-up of the electronic states", "method": {"name": "r²SCAN, with Löwdin's projections of the states", "program": "our DFT code", "known_error": "In our tests on 61 crystals, our DFT code and VASP agreed within 0.05 eV on a centre and 1 point on a share nine times in ten, but another choice of orbitals often changes a share by 10 to 60% of itself, and typically moves a centre by 0.1 eV, or by 0.3 for an early metal's d and 0.7 for a metal's p."}, "notes": ["Our DFT code projects the states on free atoms' orbitals, made orthogonal by Löwdin's method, and our own script averages over energy, so counts and shares are approximate.", "A shell's centre is the mean energy of the middle 80% of its filled states, over all its element's atoms, and its marks are the means around their 10% and 90% points. Its count includes its share of the bonds, so a formally empty shell has one too.", "Energies are from the Fermi level, and states are counted down to −12 eV, or −17 for Hf 5d. A shell may have gaps between its marks, so its centre is a mean and needn't be a level. Weight in a distant band can pull a mark far out, and the centre too.", "Densities of states are of both spins, and are converged to about 5%, except beside narrow peaks and in dips. Those at the Fermi level are averaged over about 0.1 eV, so beside a steep edge they take in its tail.", "These states are calculated without spin–orbit coupling, which would split Hf 5d.", "The remaining notes are on the crystal's structure and ground state.", "r²SCAN can give a metal moments that are too large, or that the real one lacks, and can choose the wrong order."], "caution": "Some of these results are doubtful; see the notes after them.", "structure": {"cell": {"a": 3.958, "c": 15.782}, "sites": [["Hf", "1a", 0, 0, 0], ["Hf", "2g", 0, 0, 0.2567], ["Fe", "1b", 0, 0, 0.5], ["Pd", "1c", 0.5, 0.5, 0], ["Pd", "1d", 0.5, 0.5, 0.5], ["Pd", "2h", 0.5, 0.5, 0.2519], ["Pd", "4i", 0, 0.5, 0.126], ["Pd", "4i", 0, 0.5, 0.3789]], "relaxed_in": "r²SCAN", "starting_structure": "a calculated one from the Alexandria database"}, "values": {"filled_shells": {"Hf 5d": {"electrons_per_atom": 2.7, "centre_eV": -3.45, "lower_mark_eV": -5.5, "upper_mark_eV": -0.9}, "Fe 3d": {"electrons_per_atom": 6.3, "centre_eV": -4.27, "lower_mark_eV": -5.5, "upper_mark_eV": -1.4}, "Pd 4d": {"electrons_per_atom": 9.3, "centre_eV": -3.3, "lower_mark_eV": -5.2, "upper_mark_eV": -1.3}}, "states_at_the_fermi_level_per_eV_per_atom": 0.099, "mean_states_per_eV_per_atom_in_ranges_from_the_fermi_level": {"−1.5 to 0 eV": 0.73, "−0.3 to 0 eV": 0.13, "0 to 0.3 eV": 0.13, "0 to 1.5 eV": 0.49}, "shares_at_the_fermi_level_percent": {"Fe 3d": 22, "Hf 5d": 20, "Pd 4d": 18, "the rest": 40}, "states_at_the_fermi_level_per_eV_per_atom_of_its_element": {"Hf 5d": 0.11, "Fe 3d": 0.35, "Pd 4d": 0.023}}, "ground_state": {"method": "r²SCAN", "program": "our DFT code", "energy_above_hull_meV_per_atom": 0, "magnetic_order": "antiferromagnetic"}, "notes_on_the_results": {"notes": ["Within 1.5 eV of the Fermi level the density of states, per eV and atom and averaged over about 0.1 eV, is highest (1.46) at +1.45 eV. Within 1.5 eV of the Fermi level it is lowest (0.096) at −0.05 eV.", "The rest of the states lies in shells that aren't named, such as most elements' outer s, or in no orbital, as between the atoms. At the Fermi level it is so large that the named shells are a poor description. Most metals' empty p shells aren't projected on, so their neighbours' counts and shares take in part of that weight."]}, "run_times": {"this_property": ["Our DFT code, r²SCAN single point with density of states (32 atoms, 225 k-points, 1,377-point k-mesh for the density of states, spin-polarised): 7.1 min on 16 vCPUs (AMD EPYC)."]}}